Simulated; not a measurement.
{"formula": "Li2YInS4", "space_group": "P2/m", "property": "Bader charges", "method": {"name": "r²SCAN, with Bader's analysis of the density", "program": "our DFT code", "known_error": "In our tests on over 100 crystals, our DFT code's and VASP's mean charges of an element differed by 0.01 e in the median, and by about 0.3 e at most, in perchlorates, where our DFT code's match a calculation with all the electrons."}, "notes": ["Sites are numbered by element in the order of the structure's list, and are given only where an element's atoms differ by 0.05 e or more.", "A Bader charge is not an oxidation state: in a salt it's usually smaller, and in an alloy it also counts how the atoms share the space.", "Our own script averages the atoms' charges, and gives any maximum of the density on a bond between two like atoms of a non-metal or metalloid to those atoms.", "The remaining notes are on the crystal's structure and ground state.", "The gap in r²SCAN is typically 20 to 30% too narrow, by our tests."], "structure": {"cell": {"a": 6.586, "b": 3.831, "c": 6.604, "beta": 109.58}, "sites": [["Li", "1a", 0, 0, 0], ["Li", "1f", 0, 0.5, 0.5], ["Y", "1e", 0.5, 0.5, 0], ["In", "1g", 0.5, 0, 0.5], ["S", "2m", 0.248, 0, 0.7462], ["S", "2n", 0.2558, 0.5, 0.2636]], "relaxed_in": "r²SCAN", "starting_structure": "a calculated one from the Alexandria database"}, "values": {"mean_charges_e": {"Li": 0.91, "Y": 2.03, "In": 1.45, "S": -1.33}, "charges_of_unlike_sites_e": {"S1": -1.38, "S2": -1.27}, "mean_basin_volumes_Å3": {"Li": 3.9, "Y": 13.9, "In": 15.1, "S": 30.1}}, "ground_state": {"method": "r²SCAN", "program": "our DFT code", "energy_above_hull_meV_per_atom": 43, "magnetic_order": "none"}, "run_times": {"this_property": ["Our DFT code, r²SCAN single point with Bader charges (8 atoms, 250 k-points): 20 s on 4 vCPUs (Intel Xeon)."]}}